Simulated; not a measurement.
{"formula": "GaSnMoO6", "space_group": "P4_2nm", "property": "Bader charges", "method": {"name": "r²SCAN+U (U = 2.7 eV on Mo), with Bader's analysis of the density", "program": "our DFT code", "known_error": "In our tests on over 100 crystals, our DFT code's and VASP's mean charges of an element differed by 0.01 e in the median, and by about 0.3 e at most, in perchlorates, where our DFT code's match a calculation with all the electrons."}, "notes": ["A Bader charge is not an oxidation state: in a salt it's usually smaller, and in an alloy it also counts how the atoms share the space.", "Our own script averages the atoms' charges, and gives any maximum of the density on a bond between two like atoms of a non-metal or metalloid to those atoms.", "The values leave out spin–orbit coupling.", "The remaining notes are on the crystal's structure and ground state.", "The gap in r²SCAN+U may be too narrow, but a U on Mo or W can also open a gap in a crystal that is really a metal.", "r²SCAN+U can choose the wrong magnetic order, or give one to a crystal that really has none.", "A U can give moments to a compound with one d electron that really has none, as it does the metal SrVO₃, and VO₂, whose ions really pair."], "values": {"mean_charges_e": {"Ga": 2.05, "Sn": 2.61, "Mo": 2.72, "O": -1.23}, "mean_basin_volumes_Å3": {"Ga": 7.1, "Sn": 9.8, "Mo": 9.4, "O": 12.2}}, "structure": {"cell": {"a": 4.612, "c": 9.358}, "sites": [["Ga", "2a", 0, 0, 0], ["Sn", "2a", 0, 0, 0.334], ["Mo", "2a", 0, 0, 0.6672], ["O", "4c", 0.1885, 0.1885, 0.8338], ["O", "4c", 0.1989, 0.1989, 0.5057], ["O", "4c", 0.2032, 0.2032, 0.163]], "relaxed_in": "r²SCAN+U (U = 2.7 eV on Mo)", "starting_structure": "a calculated one from the Alexandria database"}, "ground_state": {"method": "r²SCAN+U", "program": "our DFT code", "energy_above_hull_meV_per_atom": 14, "magnetic_order": "antiferromagnetic"}, "run_times": {"this_property": ["Our DFT code, r²SCAN+U single point with Bader charges (18 atoms, 192 k-points, spin-polarised): 35 s on 16 vCPUs (AMD EPYC)."]}}